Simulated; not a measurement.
{"formula": "BaNb2O6", "space_group": "C222_1", "property": "vacancy", "of": {"defect": "Nb vacancy", "charge": 0}, "method": {"name": "r²SCAN supercell, relaxed in a fixed cell", "program": "dft", "known_error": "In 25 pure metals the vacancy's energy was 0.3 eV from the measured one on average and up to 1.1 eV off, and five vacancies other than O's in compounds with a gap were 0.2 to 1.1 eV too low; no alloy or metallic compound was checked, and of magnetic compounds only two oxides, whose O vacancies were 0.3 and 0.9 eV too high."}, "notes": ["Only the neutral defect was calculated, though in a crystal with a gap a charged one may cost less.", "An element's sites are numbered in the order in which the structure lists them.", "The remaining notes are on the crystal's structure and ground state.", "A real form can lie above another if it is made at high pressure or temperature. DFT can also misrank two forms, as r²SCAN puts rutile above anatase, and hcp Co above bcc.", "In a wide-gap oxide of Ti, V, Nb, Ta, Mo or W, the gap in r²SCAN is typically 0 to 15% below the measured edge of absorption, by our tests."], "structure": {"cell": {"a": 7.821, "b": 12.28, "c": 10.34}, "sites": [["Ba", "4b", 0, 0.0735, 0.25], ["Ba", "4b", 0, 0.6304, 0.25], ["Nb", "8c", 0.2284, 0.3617, 0.0722], ["Nb", "8c", 0.2318, 0.1431, 0.9228], ["O", "4a", 0.1979, 0, 0], ["O", "4a", 0.8089, 0, 0], ["O", "8c", -0.0003, 0.3799, 0.4649], ["O", "8c", -0.0021, 0.1589, 0.6146], ["O", "8c", 0.2197, 0.201, 0.3914], ["O", "8c", 0.2147, 0.4189, 0.25], ["O", "8c", 0.2191, 0.2035, 0.1078]], "relaxed_in": "r²SCAN", "starting_structure": "a measured one from the Crystallography Open Database"}, "values": {"formation_energy_with_its_atom_put_in_its_element_eV": null, "element_as": null, "change_of_net_moment_muB": null}, "ground_state": {"method": "r²SCAN", "program": "dft", "energy_above_hull_meV_per_atom": 7, "magnetic_order": "none"}, "notes_on_the_results": {"notes": ["Its energy isn't settled. The crystal itself has a lower form, into which the defect lets it relax. With the atom put back, the supercell of 108 atoms relaxes to 2 meV per atom under the crystal, or 0.25 eV in all. There Nb has moved furthest, by 0.36 Å, and to within 0.1 Å the space group is P1. In a supercell of 108 atoms that repeats every 10.3 Å, the calculation gave 13.84 eV for the vacancy on Nb1, against bcc Nb (space group Im-3m). The vacancy is set against the supercell relaxed without it, which lies 0.25 eV under the undistorted crystal. The cell's net moment changed by 1.00 μB. A lone vacancy's energy in this crystal may be very different, so nothing here counts as a value. A learned potential (PET-OMat) gave DFT its first guess. 12 further starting structures for DFT had a new bond or two between the vacancy's anions. One of those gave the lowest form. Its lead over the other forms may include the crystal's own gain.", "The remaining notes are on the crystal's structure and ground state.", "The crystal lies 7 meV per atom above another structure of this formula, a measured one (COD 1534920) in space group P2_1/c."]}, "run_times": {"this_property": ["The learned potential PET-OMat, relaxations of a supercell with a vacancy (107 atoms, 2 defect positions): 4.0 min on 16 vCPUs (Intel Xeon).", "r²SCAN relaxation in a fixed cell, 33 runs (6 k-points): from 80 s (108 atoms, 8 steps) to 7.3 min (107 atoms, spin-polarised, 22 steps) on 16 vCPUs (AMD EPYC), summing to 91 min.", "r²SCAN single point, 37 runs: from 18 s (36 atoms, 48 k-points) to 2.8 min (107 atoms, 6 k-points, spin-polarised) on 16 vCPUs, summing to 47 min.", "r²SCAN single point (36 atoms, 18 k-points): 31 s on 4 vCPUs (AMD EPYC).", "Together these used 38 vCPU-hours.", "Its runs, timed or not, include those on the perfect crystal, but not any shared ones behind its element's energy."]}}